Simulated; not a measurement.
{"material": "amorphous SiO₂/largely crystalline HfO₂ with an oxide layer of 75% Sc and 25% Ag", "family": "dipole layers between amorphous silica and largely crystalline hafnia", "design": {"dopant": "Sc", "codopant": "Ag", "share": 25}, "added_cations_1e14_per_cm2": {"Ag": 1.81, "Sc": 5.44}, "method": "Learned potentials made this structure. NEP89 quenched the two films, and PET-MAD relaxed them, and then, with every mass set to 25 u, melted the middle of the stack at 5000 K, held it at 3200 K for 4.5 ps, cooled it to 1400 K in 9 ps and then to 100 K, and relaxed it. r²SCAN at 500 eV (PAW, Γ point, dipole correction) then relaxed it for up to 12 steps, towards 0.12 eV/Å. Atoms tagged 0 stayed where the potentials put them, and those tagged 2 moved as one body. The undoped stacks' and crystalline oxides' values were calculated beforehand in the DFT code, with the same PAW files. A threshold shift is the vacuum step of a blank, which is the same stack with a layer of HfO₂, less this stack's.", "check_against_measurements": "This method missed its check: for six elements, differences between mean shifts were 0.32 V off, where 0.25 was allowed and predicting no change gives 0.44. That supports a large change's direction, and not its size. The other quantities are unchecked. No measured shift was compared for Ag. Measured with Sc alone, in other stacks: −0.05 V for a whole film of its oxide, with fixed charge taken out (Adachi et al., ECS Transactions 11(4), 157, 2007).", "limits": "There is no silicon channel, gate metal or fixed charge, and the layer was put at the interface by hand. The potentials have no explicit long-range electrostatics. PET-MAD's energies favour large dipoles more than r²SCAN's do, so it probably exaggerates differences between layers. The slab's free faces can set its gap. The melt's height is fixed by an assumed volume for each oxide, which the added thickness mostly repeats.", "note": "This is one small glass. Its step scatters from glass to glass by 0.6 to 1.2 V, depending on the layer, so only the mean of many is a prediction. A state's shares are as the DFT code divides it among the atoms, and another division would give other shares.", "zero_of_the_shifts": "The blank only adds HfO₂ to HfO₂, which should shift nothing, yet its vacuum step lies 0.26 ± 0.05 V from that of the stack with no layer, for an unknown cause. So the zero of these shifts is unsure by about that much, and those from the blank were mostly more negative than the measured ones.", "threshold_shift_of_all_cells_V": {"mean": -0.388, "standard_error": 0.074, "cells": 125, "mean_from_the_stack_with_no_layer": -0.122}, "r2SCAN": {"vacuum_step_hafnia_less_silica_eV": 0.429, "slab_gap_eV": 2.865, "highest_filled_state_shares": {"O": 0.41, "Si": 0.0, "Hf": 0.01, "Sc": 0.04, "Ag": 0.54}, "lowest_empty_state_shares": {"O": 0.59, "Si": 0.2, "Hf": 0.0, "Sc": 0.02, "Ag": 0.19}, "threshold_shift_V": -1.398, "largest_force_left_eV_per_angstrom": 0.057, "dopants": {"Ag": {"effective_coordination_number": 2.46, "oxygen_bond_angstrom": 2.138, "share_of_its_oxygens_on_Si": 0.6, "share_of_its_oxygens_on_Hf": 0.2}, "Sc": {"effective_coordination_number": 4.7, "oxygen_bond_angstrom": 2.055, "share_of_its_oxygens_on_Si": 0.38, "share_of_its_oxygens_on_Hf": 0.67}}, "Si_O_Si_bridges": 43, "oxygens_on_one_Si": 10, "O_O_bonds": 0}, "structure_from_the_learned_potentials": {"cell_angstrom": [10.5, 10.5, 29.0], "elements": "O O O Si O O Si O O Si Si Si O O Si Si O Si O Si O Si Si Si O O Si O Si O O O Si Si O O Si O O Si O O Si O O O O O O O O O O Si O Si Si O O Si O O O O O O O O Si O O O O Hf Hf O O O O O O O O Hf Hf O O Hf O O O Hf O O O O Hf Hf O O O O Hf O Hf O O O Hf O Hf Hf O O O O O Hf Hf Hf O O O Hf Hf O O Hf O Hf O O O Hf O Hf O O O O Hf O Hf O Sc O Sc O O Sc O O Ag O O Sc O O Sc Ag O Sc", "tags": "011011110011110001000010000011011101011110111101000011001110011110001010212112212221211212111111112222111222212212111221122122111222221121122211111111111111111111", "positions_angstrom": [[9.99, 1.163, 5.478], [3.814, 0.536, 11.447], [5.036, 8.893, 11.984], [6.334, 0.602, 7.267], [10.275, 8.476, 9.442], [6.954, 6.999, 12.318], [9.264, 3.865, 10.996], [10.447, 10.271, 11.417], [8.33, 4.993, 7.97], [7.31, 4.896, 9.234], [10.232, 1.288, 10.842], [3.821, 7.475, 9.5], [8.048, 9.398, 10.684], [1.064, 1.865, 10.045], [10.016, 8.405, 7.858], [2.273, 7.023, 7.088], [2.165, 5.665, 6.19], [8.27, 6.536, 11.507], [5.89, 4.426, 8.554], [10.462, 2.546, 6.267], [2.137, 4.033, 8.259], [7.879, 7.685, 6.044], [1.891, 1.969, 15.171], [8.198, 4.75, 6.353], [9.816, 9.944, 7.357], [5.176, 10.099, 6.715], [4.969, 8.501, 6.937], [7.59, 0.715, 6.249], [5.145, 1.344, 12.046], [7.587, 6.28, 10.028], [8.616, 7.689, 7.482], [4.871, 2.907, 11.755], [1.996, 4.697, 13.706], [9.604, 8.97, 10.826], [2.608, 6.528, 8.613], [7.826, 3.705, 10.221], [9.007, 10.452, 6.032], [3.398, 4.672, 14.613], [9.284, 5.52, 15.512], [7.522, 0.323, 10.118], [2.496, 9.111, 12.864], [3.49, 7.952, 6.493], [5.368, 7.331, 12.103], [9.463, 7.623, 11.713], [8.905, 1.174, 9.904], [5.316, 0.894, 13.605], [8.546, 9.016, 5.281], [8.993, 5.138, 11.969], [6.987, 0.029, 8.632], [0.841, 7.789, 7.137], [8.214, 6.169, 5.51], [1.482, 3.083, 5.906], [3.04, 8.663, 10.308], [3.525, 9.463, 11.667], [6.249, 7.796, 6.2], [5.566, 3.624, 7.155], [0.813, 3.106, 8.975], [4.725, 6.677, 13.411], [3.664, 9.378, 15.227], [2.477, 4.132, 6.674], [10.492, 2.224, 7.849], [9.778, 2.546, 11.82], [4.67, 6.643, 10.693], [1.799, 0.608, 14.321], [1.287, 3.285, 14.312], [5.664, 2.043, 7.468], [4.088, 3.887, 6.527], [4.992, 8.235, 8.526], [2.217, 9.528, 14.433], [6.736, 4.058, 6.106], [10.408, 4.155, 9.829], [9.41, 3.754, 5.923], [3.564, 0.414, 21.706], [8.889, 0.415, 19.662], [2.151, 5.671, 22.19], [5.082, 3.86, 17.903], [10.114, 9.339, 19.389], [8.772, 2.172, 23.67], [8.774, 9.168, 23.671], [2.466, 5.681, 20.088], [1.036, 0.421, 21.905], [6.287, 3.922, 21.906], [0.714, 9.172, 23.717], [6.374, 5.694, 18.216], [10.068, 0.42, 23.297], [3.469, 2.088, 15.627], [10.344, 3.987, 18.011], [2.152, 9.171, 22.191], [2.458, 7.357, 18.104], [8.773, 5.672, 23.673], [10.167, 5.704, 19.831], [8.984, 3.941, 19.561], [6.13, 9.243, 16.035], [4.918, 2.105, 19.716], [7.576, 3.927, 18.076], [2.424, 3.923, 18.195], [3.802, 7.452, 19.584], [6.357, 2.154, 18.293], [8.815, 7.415, 21.713], [3.522, 9.168, 23.664], [8.816, 0.416, 21.714], [0.714, 2.172, 23.718], [5.082, 0.466, 15.565], [4.94, 9.218, 19.75], [1.18, 5.677, 18.42], [6.288, 0.423, 21.905], [3.563, 3.918, 21.707], [1.035, 3.921, 21.902], [4.816, 7.421, 23.292], [10.416, 7.333, 17.839], [7.404, 9.172, 22.198], [2.15, 2.172, 22.19], [10.1, 1.997, 19.518], [5.962, 2.171, 23.719], [5.049, 7.593, 17.817], [7.669, 5.67, 19.987], [4.988, 0.382, 17.801], [4.815, 0.42, 23.291], [10.068, 3.92, 23.296], [4.834, 3.824, 15.813], [2.448, 2.155, 20.088], [1.037, 7.42, 21.904], [6.289, 7.422, 21.907], [3.797, 3.896, 19.607], [4.816, 3.92, 23.291], [5.962, 5.67, 23.719], [4.962, 5.704, 19.65], [6.353, 9.202, 18.271], [7.634, 9.139, 20.032], [7.402, 2.172, 22.197], [3.521, 2.169, 23.661], [3.522, 5.672, 23.662], [0.715, 5.67, 23.717], [10.068, 7.42, 23.296], [2.143, 0.358, 18.148], [9.045, 7.429, 19.467], [3.565, 7.416, 21.706], [1.272, 5.442, 16.384], [7.603, 0.437, 18.095], [8.813, 3.919, 21.714], [7.403, 5.672, 22.199], [5.962, 9.173, 23.718], [3.657, 0.399, 19.527], [1.124, 8.705, 15.265], [4.564, 4.621, 12.843], [1.036, 5.941, 13.857], [0.265, 6.865, 15.459], [7.571, 7.43, 18.065], [5.643, 5.734, 16.213], [1.236, 2.245, 18.391], [5.852, 3.886, 14.124], [6.065, 2.138, 16.201], [3.46, 3.611, 10.17], [7.622, 2.209, 20.052], [2.617, 4.5, 12.237], [1.273, 9.0, 18.289], [6.45, 0.941, 11.125], [2.411, 9.11, 20.047], [4.952, 7.631, 15.761], [7.638, 4.748, 14.656], [0.811, 2.057, 16.37], [10.45, 4.032, 16.011]]}, "structure_after_r2SCAN": {"cell_angstrom": [10.5, 10.5, 29.0], "elements": "O O O Si O O Si O O Si Si Si O O Si Si O Si O Si O Si Si Si O O Si O Si O O O Si Si O O Si O O Si O O Si O O O O O O O O O O Si O Si Si O O Si O O O O O O O O Si O O O O Hf Hf O O O O O O O O Hf Hf O O Hf O O O Hf O O O O Hf Hf O O O O Hf O Hf O O O Hf O Hf Hf O O O O O Hf Hf Hf O O O Hf Hf O O Hf O Hf O O O Hf O Hf O O O O Hf O Hf O Sc O Sc O O Sc O O Ag O O Sc O O Sc Ag O Sc", "tags": "011011110011110001000010000011011101011110111101000011001110011110001010212112212221211212111111112222111222212212111221122122111222221121122211111111111111111111", "positions_angstrom": [[9.99, 1.163, 5.478], [3.81, 0.571, 11.212], [5.013, 8.941, 11.857], [6.334, 0.602, 7.267], [10.261, 8.466, 9.443], [6.915, 7.023, 12.285], [9.251, 3.861, 10.984], [10.433, 10.267, 11.413], [8.33, 4.993, 7.97], [7.31, 4.896, 9.234], [10.231, 1.281, 10.838], [3.812, 7.464, 9.473], [8.043, 9.408, 10.675], [1.063, 1.86, 10.042], [10.016, 8.405, 7.858], [2.273, 7.023, 7.088], [2.165, 5.665, 6.19], [8.244, 6.54, 11.504], [5.89, 4.426, 8.554], [10.462, 2.546, 6.267], [2.137, 4.033, 8.259], [7.879, 7.685, 6.044], [1.699, 2.001, 14.877], [8.198, 4.75, 6.353], [9.816, 9.944, 7.357], [5.176, 10.099, 6.715], [4.969, 8.501, 6.937], [7.59, 0.715, 6.249], [5.1, 1.386, 11.893], [7.569, 6.282, 10.019], [8.616, 7.689, 7.482], [4.843, 2.946, 11.562], [1.867, 4.728, 13.432], [9.594, 8.968, 10.831], [2.608, 6.528, 8.613], [7.822, 3.694, 10.197], [9.007, 10.452, 6.032], [3.247, 4.722, 14.354], [9.122, 5.557, 15.118], [7.538, 0.335, 10.104], [2.432, 9.16, 12.653], [3.49, 7.952, 6.493], [5.34, 7.389, 12.056], [9.43, 7.628, 11.721], [8.928, 1.163, 9.868], [5.177, 0.91, 13.428], [8.546, 9.016, 5.281], [8.968, 5.141, 11.934], [6.987, 0.029, 8.632], [0.841, 7.789, 7.137], [8.214, 6.169, 5.51], [1.482, 3.083, 5.906], [3.016, 8.683, 10.181], [3.504, 9.515, 11.512], [6.249, 7.796, 6.2], [5.566, 3.624, 7.155], [0.807, 3.102, 8.985], [4.649, 6.763, 13.348], [3.446, 9.418, 15.036], [2.477, 4.132, 6.674], [10.492, 2.224, 7.849], [9.748, 2.536, 11.797], [4.65, 6.642, 10.671], [1.604, 0.643, 14.017], [1.14, 3.324, 14.006], [5.664, 2.043, 7.468], [4.088, 3.887, 6.527], [4.992, 8.235, 8.526], [2.039, 9.574, 14.199], [6.736, 4.058, 6.106], [10.395, 4.153, 9.815], [9.41, 3.754, 5.923], [3.325, 0.396, 21.395], [8.662, 0.399, 19.36], [1.912, 5.653, 21.88], [4.859, 3.859, 17.651], [9.876, 9.329, 19.061], [8.533, 2.154, 23.36], [8.535, 9.15, 23.361], [2.215, 5.667, 19.768], [0.797, 0.403, 21.595], [6.048, 3.904, 21.595], [0.475, 9.154, 23.407], [6.139, 5.684, 17.967], [9.829, 0.402, 22.987], [3.26, 2.11, 15.361], [10.109, 3.985, 17.69], [1.913, 9.152, 21.88], [2.234, 7.342, 17.771], [8.534, 5.654, 23.362], [9.934, 5.692, 19.516], [8.76, 3.93, 19.252], [5.932, 9.211, 15.77], [4.673, 2.086, 19.431], [7.352, 3.915, 17.779], [2.196, 3.912, 17.869], [3.555, 7.439, 19.282], [6.136, 2.148, 18.04], [8.576, 7.397, 21.403], [3.283, 9.15, 23.353], [8.577, 0.398, 21.404], [0.475, 2.154, 23.408], [4.893, 0.437, 15.378], [4.7, 9.204, 19.468], [0.947, 5.67, 18.097], [6.049, 0.405, 21.595], [3.324, 3.9, 21.397], [0.796, 3.903, 21.592], [4.577, 7.403, 22.982], [10.193, 7.321, 17.522], [7.165, 9.154, 21.888], [1.911, 2.154, 21.88], [9.857, 1.986, 19.188], [5.723, 2.153, 23.408], [4.832, 7.563, 17.557], [7.436, 5.655, 19.683], [4.756, 0.36, 17.526], [4.576, 0.402, 22.98], [9.829, 3.902, 22.986], [4.632, 3.804, 15.579], [2.198, 2.144, 19.77], [0.798, 7.402, 21.594], [6.05, 7.404, 21.597], [3.544, 3.884, 19.309], [4.577, 3.902, 22.981], [5.723, 5.652, 23.409], [4.716, 5.693, 19.384], [6.13, 9.176, 18.009], [7.404, 9.123, 19.728], [7.163, 2.154, 21.887], [3.282, 2.151, 23.351], [3.284, 5.654, 23.352], [0.476, 5.652, 23.407], [9.829, 7.402, 22.986], [1.908, 0.35, 17.827], [8.824, 7.421, 19.159], [3.326, 7.398, 21.396], [1.048, 5.419, 16.056], [7.364, 0.419, 17.806], [8.574, 3.901, 21.404], [7.164, 5.654, 21.889], [5.723, 9.155, 23.408], [3.41, 0.383, 19.228], [0.909, 8.744, 14.959], [4.448, 4.686, 12.624], [0.941, 6.001, 13.524], [0.099, 6.872, 15.126], [7.351, 7.415, 17.771], [5.463, 5.714, 15.95], [1.003, 2.237, 18.075], [5.663, 3.87, 13.898], [5.856, 2.136, 15.956], [3.469, 3.469, 9.998], [7.392, 2.195, 19.751], [2.532, 4.503, 11.976], [1.039, 8.99, 17.962], [6.473, 0.994, 11.076], [2.164, 9.091, 19.723], [4.764, 7.59, 15.502], [7.446, 4.711, 14.431], [0.589, 2.076, 16.042], [10.214, 4.025, 15.698]]}, "run_times": ["melt and quench of 2 cells with the learned potential PET-MAD, 64 runs (162 atoms): 1,986 to 4,595 s each on 4 vCPUs (AMD EPYC, Intel Xeon).", "r²SCAN relaxation, 125 runs (162 atoms): 136 to 668 s each on 16 vCPUs (AMD EPYC, Intel Xeon).", "HSE06 single point, 4 runs (162 atoms): 524 to 683 s each on 16 vCPUs (AMD EPYC)."]}